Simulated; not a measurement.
{"formula": "MgAs2", "space_group": "I4_122", "property": "Seebeck coefficient against doping and temperature", "of": {"carriers": "holes"}, "method": {"name": "Boltzmann equation at a constant relaxation time, on HSE06's bands with spin–orbit coupling, as our own script fitted them to its levels and r²SCAN's", "program": "The DFT code and BoltzTraP2 26.3.1", "known_error": "In our only tests with gaps over 1 eV in r²SCAN, on three oxides and TiCoSb, whose gaps reach 2.2 eV, it fell short of all 14 measured coefficients, typically by a third."}, "notes": ["BoltzTraP2 interpolated the bands from 104 k-points that symmetry leaves distinct, and misses further points near the edges by about 1 meV.", "Each mass is that of one parabolic band with as many holes and the same conductivity or Seebeck coefficient.", "The values without an axis are for grains of all orientations side by side.", "While one sign of carrier conducts, the coefficient depends on how the relaxation time changes with energy, and not on its length. The second set of values has scattering in proportion to the density of states, which in doped crystals missed measurements by more, nearly always falling short, and sometimes had the wrong sign.", "Doping only moves the Fermi level in the static crystal's bands, which is crude at 10²¹ per cm³. Phonon drag and polarons are left out, and whether the crystal can be so doped or so heated isn't calculated.", "The remaining notes are on the crystal's structure and ground state.", "The gap in r²SCAN is typically 20 to 30% too narrow, by our tests."], "caution": "The crystal's structure or ground state is in some doubt; see the notes after the results.", "structure": {"cell": {"a": 7.945, "c": 4.602}, "sites": [["Mg", "4a", 0, 0, 0], ["As", "8f", 0.4432, 0.25, 0.125]], "relaxed_in": "r²SCAN", "starting_structure": "a calculated one from the Alexandria database"}, "values": {"net_doping_per_cm3": [1e+18, 1e+19, 1e+20, 1e+21], "seebeck_coefficient_microvolt_per_K": {"300 K": [378, 192, 65, 56], "600 K": [487, 294, 137, 104], "900 K": [584, 389, 220, 141]}, "seebeck_coefficient_with_scattering_by_density_of_states_microvolt_per_K": {"300 K": [316, 134, 14, -21], "600 K": [409, 215, 50, -29], "900 K": [477, 281, 100, -16]}, "seebeck_coefficient_by_axis_microvolt_per_K": {"a": {"300 K": [382, 196, 70, 66], "600 K": [496, 303, 148, 121], "900 K": [602, 407, 239, 159]}, "c": {"300 K": [376, 190, 61, 46], "600 K": [480, 287, 128, 85], "900 K": [569, 374, 203, 120]}}, "conductivity_over_relaxation_time_1e18_per_ohm_m_s": {"300 K": [0.069, 0.66, 4.7, 22], "600 K": [0.053, 0.51, 4.0, 21], "900 K": [0.038, 0.37, 3.2, 19]}, "conductivity_over_relaxation_time_by_axis_1e18_per_ohm_m_s": {"a": {"300 K": [0.041, 0.39, 3.0, 17], "600 K": [0.033, 0.32, 2.6, 17], "900 K": [0.025, 0.25, 2.2, 15]}, "c": {"300 K": [0.12, 1.2, 8.1, 33], "600 K": [0.093, 0.9, 6.8, 31], "900 K": [0.064, 0.62, 5.2, 27]}}, "undoped_seebeck_coefficient_microvolt_per_K": {"900 K": -473}, "undoped_seebeck_coefficient_with_scattering_by_density_of_states_microvolt_per_K": {"900 K": -749}, "undoped_seebeck_coefficient_by_axis_microvolt_per_K": {"a": {"900 K": -569}, "c": {"900 K": -364}}, "undoped_conductivity_over_relaxation_time_1e18_per_ohm_m_s": {"900 K": 0.00036}, "undoped_conductivity_over_relaxation_time_by_axis_1e18_per_ohm_m_s": {"a": {"900 K": 0.00029}, "c": {"900 K": 0.0005}}, "undoped_carriers_of_each_sign_per_cm3": {"900 K": 2300000000000000.0}, "fermi_level_below_the_valence_band_top_eV": {"300 K": [-0.05, 0.02, 0.15, 0.39], "600 K": [-0.16, -0.04, 0.12, 0.36], "900 K": [-0.32, -0.14, 0.06, 0.31]}, "conductivity_mass_in_electron_masses": {"300 K": [0.41, 0.43, 0.6, 1.3], "600 K": [0.53, 0.55, 0.7, 1.3], "900 K": [0.74, 0.76, 0.88, 1.5]}, "seebeck_mass_in_electron_masses": {"300 K": [0.41, 0.42, 0.48, 1.9], "600 K": [0.47, 0.48, 0.58, 1.9], "900 K": [0.67, 0.68, 0.82, 1.9]}, "highest_power_factor_over_relaxation_time_1e10_W_per_m_K2_s": {"300 K": 6.9, "600 K": 23, "900 K": 38}, "doping_at_that_power_factor_per_cm3": {"300 K": 1e+21, "600 K": 1e+21, "900 K": 1e+21}, "seebeck_coefficient_at_that_power_factor_microvolt_per_K": {"300 K": 56, "600 K": 104, "900 K": 141}, "with_a_coefficient_of_at_least_100_microvolt_per_K": {"highest_power_factor_over_relaxation_time_1e10_W_per_m_K2_s": {"300 K": 2.6}, "doping_at_that_power_factor_per_cm3": {"300 K": 2e+19}, "seebeck_coefficient_at_that_power_factor_microvolt_per_K": {"300 K": 139}}, "gap_of_these_bands_eV": 1.46}, "ground_state": {"method": "r²SCAN", "program": "dft", "energy_above_hull_meV_per_atom": 46, "magnetic_order": "none"}, "notes_on_the_results": {"notes": ["The bands are r²SCAN's, corrected by a fit to HSE06's own levels at 41 k-points. Near the edges the fit misses a point that is left out of it by about 3 meV, on average.", "The bands have a gap of 1.46 eV, against a gap of 1.16 eV in r²SCAN with spin–orbit coupling.", "Within 0.3 eV of their top, the valence bands have maxima at the zone-boundary point k = (1, 0, 0) (one valley). Here k is in the reciprocal axes of the conventional cell. Valleys with a barrier of under 15 meV between them count as one.", "The undoped values hang on the gap, and the coefficient above all on the assumption that electrons and holes have the same relaxation time. At 900 K they hold only for a perfect crystal, since a real one's defects can outnumber so few carriers. At 300 and 600 K the gap is too wide for the sums to give them.", "The highest power factor is sought among the dopings of 10¹⁷ to 10²¹ per cm³ that give the coefficient the carriers' own sign, and leave the Fermi level within 0.5 eV of the gap. At 300, 600 and 900 K it is still rising at one of those limits. At 300 K its coefficient is under 100 μV/K in size, so the carriers' own conduction of heat would leave a poor thermoelectric.", "The remaining notes are on the crystal's structure and ground state.", "Only estimates put some other structures of this formula higher, so one may still be lower. They rest on stored DFT results in the DFT code's r²SCAN+rVV10, shifted by a fit to the scale of the DFT code's r²SCAN. Only the shift depends on structures that a learned potential relaxed."]}, "run_times": {"this_property": ["r²SCAN+SOC single point with band energies, 2 runs (6 atoms, 81 k-points): 7 s (bands at 54 k-points) and 11 s (bands at 36 k-points) on 16 vCPUs (AMD EPYC).", "r²SCAN+SOC single point with band energies, 4 runs (6 atoms, 81 k-points): from 14 s (bands at 3 k-points) to 25 s (bands at 31 k-points) on 4 vCPUs (AMD EPYC), summing to 74 s.", "Gaussian-process model of a hybrid's correction to the bands, 3 runs: 1 s each on 4 vCPUs (Intel Xeon), summing to 3 s.", "HSE06+SOC single point with band energies, 2 runs (6 atoms, 45 k-points, light settings): 70 s (bands at 18 k-points) and 80 s (bands at 14 k-points) on 16 vCPUs (AMD EPYC).", "BoltzTraP2, band interpolation and Boltzmann transport (6 atoms, 14 bands, 104 irreducible k-points): 10 s on 4 vCPUs (Intel Xeon).", "BoltzTraP2, band interpolation and search for valleys (6 atoms, 14 bands, 104 irreducible k-points): 5 s on 4 vCPUs (Intel Xeon).", "Together these used 51 vCPU-minutes."]}}